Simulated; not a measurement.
{"formula": "V3Rh", "space_group": "Pm-3n", "property": "core-level shift in X-ray photoemission", "of": {"line": "Rh 3d", "reference": "rhodium, in space group 225"}, "method": {"name": "r²SCAN without spin–orbit coupling, with a core electron lifted to the Fermi level on one atom in a supercell of 32 atoms, and the valence electrons relaxed (ΔSCF). Our own script subtracts the reference crystal's result", "program": "VASP 6.6.1", "known_error": "In our tests on 43 lines of metals it missed the measured shifts by 0.3 eV on average, and Pd's and Pt's in intermetallics were about 0.6 too high."}, "notes": ["A positive shift is a higher binding energy than the reference's. The initial-state part is from the level's depth in the ground state, and the screening part is positive where the hole is screened less well than in the reference. Satellites, vibrations and surfaces are left out.", "The level's depth is from the crystal's own cell, and the screening part from two runs of the supercell with the same settings, with the hole and without. There the hole's atom is a species of its own, and the others may have softer PAW files.", "The reference was calculated at its measured structure."], "structure": {"cell": {"a": 4.747}, "sites": [["V", "6c", 0.25, 0, 0.5], ["Rh", "2a", 0, 0, 0]], "relaxed_in": "r²SCAN", "starting_structure": "a measured one from the Crystallography Open Database"}, "values": {"binding_energy_from_the_fermi_level_eV": 307.87, "binding_energy_shift_eV": 0.67, "initial_state_part_eV": 0.39, "screening_part_eV": 0.27, "counted_from": "the Fermi level", "reference_counted_from": "the Fermi level"}, "ground_state": {"method": "r²SCAN", "program": "our DFT code", "energy_above_hull_meV_per_atom": 0, "magnetic_order": "none"}, "run_times": {"this_property": ["VASP, r²SCAN ground state with its core levels, 2 runs: 19 s (1 atom, 25×25×25 k-mesh) and 95 s (8 atoms, 864 k-points) on 16 vCPUs (AMD EPYC).", "VASP, r²SCAN ΔSCF core-level binding energy from a ground state and a core-hole run, 2 runs (4×4×4 k-mesh): 7.0 min (27 atoms) and 12 min (32 atoms) on 16 vCPUs (AMD EPYC).", "Together these used 5.5 vCPU-hours.", "Its runs, timed or not, include those on its reference."]}}